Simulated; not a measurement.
{"title": "Diffusion of Li through Mo₃Si, by Mo vacancies", "series": ["Guests in Mo₃Si, on the Mo site", "Li in silicides, on a metal's site"], "method": "Plane-wave PAW DFT in our DFT code, in a neutral periodic cell of the ideal crystal, of fixed size, at 0 K, with no zero-point energy or spin–orbit coupling. The learned potential PET-MAD-S 1.6 proposed starting structures, and gives none of the values. r²SCAN relaxed them with quicker settings: a 2×2×2 k-mesh, a smearing of 0.2 eV, coarser grids, larger cores for a host's late metals, and plane waves that fade out around 390 eV. r²SCAN's energies are single points at those structures, on a 5×5×5 mesh (interpolated from a coarser one) with that cutoff at 450 eV and a search for lower electronic and magnetic states, and are extrapolated from a smearing of 0.1 eV to none. PBEsol, RPBE and optB86b-vdW gave single points on the coarse mesh, with spin only where r²SCAN has moments and with those structures stretched to each one's own lattice, and take r²SCAN's correction for the mesh.", "search": "The potential found 6 forms and tried 51 paths between them. r²SCAN then made 7 relaxations, screened the saddles that could matter by single points, and made 4 climbing-image elastic bands, from bent starts. No saddle's vibrations were calculated. The search allows one vacancy, within 4.6 Å of the guest, and at most one host atom on a wrong site, so it leaves out clusters of vacancies. This is diffusion through the perfect lattice, while in a real film grain boundaries are often much faster.", "definitions": "The migration barrier is the highest saddle of the lowest path found on which the guest can travel without end, over the defect's lowest form. The pair has to travel as a whole, so the vacancy must also get round the guest, or leave it and come back. A binding energy is positive where the two attract. The activation energies are the highest saddle over the lone guest on its site, with and without the cost of making the vacancy, and hold at low temperature while few guests are paired. But where a vacancy costs less than the binding energy, most guests on these sites are paired in equilibrium, so the one with equilibrium vacancies counts from the pair, and equals the migration barrier. Clusters aren't allowed for. A guest that prefers another sort of site has to pay that difference too. A removed host atom goes to a reservoir at either of two limits. Each is where the host meets that pure element (body-centred cubic Mo; diamond-cubic Si) or, if that comes first, where the other element's vacancies cost nothing. Each method has its own limits, which are named as in r²SCAN. These are outer bounds, which ignore antisites, the host's other compounds and any that the guest would form. A relaxation volume is by how much the defect would swell a free crystal, and directions are on the conventional cell's three axes.", "known_errors": "Against measurements, the main method's activation energies with equilibrium vacancies, taken at a pure element's chemical potential or midway between the two and not at these records' narrower limits, were 51% off on average (2.25 eV, and at worst 101% too high, for Mo in MoSi₂) for 10 cases in TiC, ZrC, NbC, NiAl, MoSi₂, TiSi₂, CoSi₂ and TiN, and 9 were too high. That misses our mark for the values. The other functionals erred alike. The cell's size and the search's limits explain a part. The rest, which wasn't tested, is probably that real samples are off stoichiometry, and diffuse by clusters of defects or along boundaries. So diffusion in a real film may be many decades faster. The barrier wasn't checked apart from the other terms. In tests, a final mesh 1.6 times as dense moved 9 barriers by 0.01 eV on average (0.4% of their size, and 0.03 eV at most), and 21 vacancies' formation energies by 0.03 eV on average (1.4% of their size, and 0.13 eV at most). Cells of twice the size moved 14 barriers by 0.09 eV on average (3.0% of their size, and 0.39 eV at most), and 12 vacancies' formation energies by 0.07 eV on average (2.3% of their size, and 0.29 eV at most). VASP in our DFT code's place moved 7 barriers by 0.01 eV on average (0.3% of their size, and 0.02 eV at most), and 4 vacancies' formation energies by 0.01 eV on average (0.3% of their size, and 0.02 eV at most). The search can miss a lower path or form. Of 53 routes that a test searched again, twice as hard and with other potentials, 4 ended with a saddle or a resting form over 0.1 eV lower, and 2 with one that much higher, by up to 23% of the barrier. Binding energies are less sure in proportion. The denser mesh moved 7 of them by 0.03 eV on average (9% of their size, and 0.06 eV at most), and the larger cells moved 10 by 0.04 eV (10%, and 0.14 eV at most).", "host": {"name": "Mo₃Si", "structure": "Cr₃Si type (A15)", "space_group": "Pm-3n (223)", "r²SCAN lattice constants, Å": [4.884, 4.884, 4.884], "r²SCAN bulk modulus, GPa": 264, "supercell": "128 sites, at least 13.81 Å from their images", "formation energy, eV per atom": {"r²SCAN": -0.33, "PBEsol": -0.37, "RPBE": -0.31, "optB86b-vdW": -0.31}, "r²SCAN mean Bader charges, e": {"Mo": 0.21, "Si": -0.62}, "r²SCAN chemical potentials, in eV from the pure elements'": {"Mo-rich": {"Mo": 0.0, "Si": -1.32}, "Si-rich": {"Mo": -0.44, "Si": 0.0}}}, "values": {"migration barrier, eV": {"r²SCAN": 2.45, "PBEsol": 2.42, "RPBE": 2.24, "optB86b-vdW": 2.27}, "vacancy's formation energy, eV": {"against pure Mo": {"r²SCAN": 2.22, "PBEsol": 2.33, "RPBE": 2.03, "optB86b-vdW": 2.16}, "Mo-rich": {"r²SCAN": 2.22, "PBEsol": 2.33, "RPBE": 2.03, "optB86b-vdW": 2.16}, "Si-rich": {"r²SCAN": 1.78, "PBEsol": 1.83, "RPBE": 1.62, "optB86b-vdW": 1.75}}, "activation energy with equilibrium vacancies, eV": {"Mo-rich": {"r²SCAN": 4.5, "PBEsol": 4.56, "RPBE": 4.09, "optB86b-vdW": 4.27}, "Si-rich": {"r²SCAN": 4.06, "PBEsol": 4.06, "RPBE": 3.68, "optB86b-vdW": 3.86}}, "binding energy of the lowest pair, eV": {"r²SCAN": 0.17, "PBEsol": 0.19, "RPBE": 0.18, "optB86b-vdW": 0.16}, "activation energy at a fixed concentration of vacancies, eV": {"r²SCAN": 2.28, "PBEsol": 2.23, "RPBE": 2.06, "optB86b-vdW": 2.11}, "r²SCAN binding energy of a pair 4.57 Å apart, partly with the quicker settings, eV": 0.01, "the path's highest hop that moves the guest": {"in which": "the guest moves 3.05 Å", "its top over the lowest pair, eV": {"r²SCAN": 1.19, "PBEsol": 1.22, "RPBE": 1.13, "optB86b-vdW": 1.16}}, "directions": "That barrier is for travel in all three dimensions.", "agreement": "r²SCAN, PBEsol, RPBE and optB86b-vdW put the migration barrier from 2.24 to 2.45 eV, a spread of 9% of r²SCAN's value."}, "rates": {"about": "Each is log₁₀ of a rate in s⁻¹, as ν exp(−E/kT) with that functional's energy. ν is 3.4 THz, the frequency in a sine-shaped well of the limiting hop's r²SCAN height, length and mass. That leaves out the entropy and the number of equivalent hops, which can add two or more decades, and an error of 0.1 eV is 0.75 decades at 400 °C.", "one pair's passages over the highest saddle": {"100 °C": {"r²SCAN": -20.6, "PBEsol": -20.2, "RPBE": -17.8, "optB86b-vdW": -18.1}, "400 °C": {"r²SCAN": -5.8, "PBEsol": -5.6, "RPBE": -4.3, "optB86b-vdW": -4.5}, "800 °C": {"r²SCAN": 1.0, "PBEsol": 1.2, "RPBE": 2.0, "optB86b-vdW": 1.9}}}, "the lowest form, in r²SCAN": {"form": "The guest is on a site of Mo, 0.37 Å from its centre. Empty site: Mo (2.1 Å from the guest).", "guest's nearest atoms' distances, Å": {"Si": [2.6, 2.6, 2.85, 2.86], "Mo": [2.71, 2.91, 2.91, 2.91, 2.91, 3.14, 3.14, 3.14, 3.14]}, "guest's Bader charge, e": 0.85, "guest's Bader volume, Å³": 3.3, "guest's moment, μB": 0.0, "relaxation volume, Å³": -5.6, "atoms around the guest (x y z from it, Å)": "Si -0.88 0.00 -2.45; Si -0.88 0.00 2.45; Mo 2.71 0.00 0.00; Si 1.55 2.40 0.00; Si 1.55 -2.40 0.00; Mo -0.86 -2.50 -1.21; Mo -0.86 2.50 -1.21; Mo -0.86 -2.50 1.22; Mo -0.86 2.50 1.22; Mo 1.57 1.22 -2.42; Mo 1.57 -1.22 -2.42; Mo 1.57 -1.22 2.42; Mo 1.57 1.22 2.42"}, "the highest saddle, in r²SCAN": {"on a hop in which": "an atom of Mo moves 3.07 Å", "that atom's nearest atoms' distances, Å": {"Si": [2.41, 2.42], "Mo": [2.51, 2.52, 2.9, 2.92], "Li": [2.55]}, "guest's nearest atoms' distances, Å": {"Mo": [2.42, 2.42, 2.55, 2.68, 2.68, 2.94, 2.94, 3.01, 3.02], "Si": [2.46, 2.46, 3.13, 3.13]}, "guest's Bader charge, e": 0.81, "guest's Bader volume, Å³": 2.7, "guest's moment, μB": 0.0, "relaxation volume, Å³": -7.0, "atoms around the guest (x y z from it, Å)": "Mo 2.37 0.33 0.33; Mo -2.37 0.33 0.32; Si 1.21 -2.11 0.30; Si -1.21 0.31 -2.12; Mo 0.02 1.80 1.81; Mo -1.24 -2.18 -0.95; Mo 1.24 -0.94 -2.19; Mo -1.25 -2.20 1.49; Mo 1.25 1.49 -2.21; Mo 1.20 -0.71 2.67; Mo -1.19 2.68 -0.70; Si -1.36 0.09 2.81; Si 1.36 2.82 0.08"}, "path": {"about": "Energies here are r²SCAN's with the quicker settings, over form A, which is the lowest with the final ones. These hops can be repeated without end, and each round advances the guest by 2.44 Å along [0 0 1] on average.", "forms": {"A": {"energy, eV": 0.0, "form": "The guest is on a site of Mo, 0.37 Å from its centre. Empty site: Mo (2.1 Å from the guest)."}, "B": {"energy, eV": 0.16, "form": "The guest is on a site of Mo, 0.03 Å from its centre. Empty site: Mo (4.5 Å from the guest)."}, "C": {"energy, eV": 0.24, "form": "The guest is on a site of Mo, 0.04 Å from its centre. Empty site: Mo (3.0 Å from the guest)."}}, "hops": [{"from": "B", "to": "C", "in which": "an atom of Mo moves 2.06 Å", "top, eV": 1.56}, {"from": "C", "to": "C", "in which": "an atom of Mo moves 3.07 Å", "top, eV": 2.41}, {"from": "C", "to": "C", "in which": "an atom of Mo moves 2.14 Å", "top, eV": 1.45}, {"from": "C", "to": "C", "in which": "an atom of Mo moves 3.07 Å", "top, eV": 2.41}, {"from": "C", "to": "C", "in which": "the guest moves 3.05 Å", "top, eV": 1.15}, {"from": "C", "to": "B", "in which": "an atom of Mo moves 2.06 Å", "top, eV": 1.56}]}, "run_times": ["r²SCAN relaxation of the perfect supercell, in our DFT code (128 atoms): 153 s on 16 vCPUs (Intel Xeon).", "r²SCAN single points at the full cutoff, on the fine mesh with a search for lower electronic states, and on the coarse mesh, in our DFT code, 6 runs (127 to 128 atoms): 40 to 47 s each on one H100.", "single points in PBEsol, RPBE, optB86b-vdW, in our DFT code, 4 runs (127 to 128 atoms): 12 to 23 s each on one H100.", "relaxations of a reference crystal or molecule in each functional, in our DFT code, 8 runs (1 to 8 atoms): 5 to 21 s each on 8 vCPUs (AMD EPYC, Intel Xeon).", "a search for forms and paths with the learned potential PET-MAD-S 1.6, which only proposes structures (127 atoms): 977 s on 8 vCPUs (AMD EPYC).", "a stretch of the search for the lowest path, which is many r²SCAN relaxations and elastic bands, in our DFT code (127 atoms): 97 s on one H100.", "a search for single sites' forms with the learned potential PET-MAD-S 1.6, which only proposes structures, 2 runs (127 to 128 atoms): 123 to 691 s each on 4 vCPUs (AMD EPYC).", "r²SCAN relaxations of one site, in our DFT code, 2 runs (127 to 128 atoms): 131 to 143 s each on 8 vCPUs (AMD EPYC, AMD EPYC 9755)."]}